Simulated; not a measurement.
{"formula": "K2AgAsCl6", "space_group": "R-3", "property": "effective masses", "method": {"name": "r²SCAN+rVV10 without spin–orbit coupling or phonons, as the bare bands' conductivity masses, averaged over each edge's carriers at 300 K", "program": "The DFT code and BoltzTraP2 26.3.1", "known_error": "In our tests against HSE06 with spin–orbit coupling, r²SCAN's mean masses were 8% off for the electrons of 12 semiconductors and 13% off for the holes of nine, which were mostly too light."}, "notes": ["A carrier's mass is the harmonic mean over directions.", "The distance to the next band is the least at one k-point, among the states within 0.1 eV of the edge.", "Coordinates of k are in the reciprocal axes of the conventional cell.", "The remaining notes are on the crystal's structure and ground state.", "r²SCAN+rVV10 puts Cu's and Ag's filled d levels too high, so such a compound's gap is typically 1 to 2 eV too narrow, and can close."], "structure": {"cell": {"a": 7.259, "c": 17.02}, "sites": [["K", "6c", 0, 0, 0.2506], ["Ag", "3a", 0, 0, 0], ["As", "3b", 0, 0, 0.5], ["Cl", "18f", 0.0157, 0.4398, 0.2497]], "relaxed_in": "r²SCAN+rVV10", "starting_structure": "a calculated one from the Alexandria database"}, "values": {"electron_mass_mₑ": 0.49, "electron_masses_by_direction_mₑ": {"in the ab plane": 0.51, "along c": 0.46}, "electron_density_of_states_mass_mₑ": 1.1, "effective_density_of_conduction_states_at_300_K_per_cm3": 3e+19, "conduction_bottom_at": "zone-boundary point k = (0.5, 0, 0.5)", "distance_to_the_next_conduction_band_eV": 1.5, "hole_mass_mₑ": 0.49, "hole_masses_by_direction_mₑ": {"in the ab plane": 0.49, "along c": 0.5}, "hole_density_of_states_mass_mₑ": 1.3, "effective_density_of_valence_states_at_300_K_per_cm3": 3.6e+19, "valence_top_at": "zone-boundary point k = (0, 0.5, 1)", "distance_to_the_next_valence_band_eV": 0.86}, "ground_state": {"method": "r²SCAN+rVV10", "program": "dft", "energy_above_hull_meV_per_atom": 10, "magnetic_order": "none"}, "run_times": {"this_property": ["r²SCAN+rVV10 single point with band energies (10 atoms, 50 k-points, bands at 40 k-points): 17 s on 4 vCPUs (Intel Xeon).", "r²SCAN+rVV10 single point with band energies, 5 runs (10 atoms, 50 k-points): from 15 s (bands at 264 k-points) to 35 s (bands at 320 k-points) on 16 vCPUs (Intel Xeon), summing to 2.0 min.", "BoltzTraP2, band interpolation and Boltzmann transport (10 atoms, 2 bands, 799 irreducible k-points): 24 s on 4 vCPUs (AMD EPYC).", "Together these used 36 vCPU-minutes."]}}